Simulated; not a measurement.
{"formula": "Pt7Bi", "space_group": "Fm-3m", "property": "electric field gradients and quadrupole couplings", "method": {"name": "r²SCAN", "program": "dft", "known_error": "These runs use's own PAW data, which differ from the ground state's."}, "notes": ["The gradients are for atoms at rest. Vzz is the tensor's principal value of largest size. A site's number counts its element's sites in the structure's order.", "Spin–orbit coupling is left out, which can move the gradients at and beside Pt and Bi. In our tests it moved some heavy elements' by next to nothing, and Bi's in Bi₂Se₃ by over half."], "structure": {"cell": {"a": 8.06}, "sites": [["Pt", "4a", 0, 0, 0], ["Pt", "24d", 0, 0.25, 0.25], ["Bi", "4b", 0.5, 0.5, 0.5]], "relaxed_in": "r²SCAN", "starting_structure": "a calculated one from the Open Quantum Materials Database"}, "values": {"sites": {"Pt1": {"Vzz_1e21_V_per_m2": 0.0}, "Pt2": {"Vzz_1e21_V_per_m2": 18.3, "asymmetry": 0.27, "Vzz_axis": "along ⟨110⟩ (towards a neighbouring Bi)"}, "Bi": {"Vzz_1e21_V_per_m2": 0.0}}}, "ground_state": {"method": "r²SCAN", "program": "dft", "energy_above_hull_meV_per_atom": 70, "magnetic_order": "none"}, "notes_on_the_results": {"notes": ["By Löwdin's projections in the DFT code, Pt2's d orbitals hold 9.05 electrons, and dxy + dx²−y² − (dxz + dyz)/2 − dz² is +0.01, with z along the axis of Vzz. These counts move charge from anions to cations, so they compare only between sites with like neighbours, and to about 0.03 electron. A positive imbalance makes Vzz more positive, but uneven p orbitals, which aren't counted, often outweigh it.", "The gradient at Pt2 is what is left of large parts that cancel.", "We haven't compared a gradient at Pt2 with measurement, so the known error doesn't cover it."]}, "run_times": {"this_property": ["r²SCAN single point with electric field gradients (8 atoms, 15×15×15 k-mesh): 49 s on 4 vCPUs (Intel Xeon).", "r²SCAN single point with electric field gradients on a coarser k-mesh as a check (8 atoms, 11×11×11 k-mesh): 20 s on 4 vCPUs (Intel Xeon).", "r²SCAN single point (8 atoms, 9×9×9 k-mesh): 8 s on 4 vCPUs (AMD EPYC).", "Together these used 5.1 vCPU-minutes."]}}